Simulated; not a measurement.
{"formula": "ZnRhF7", "space_group": "Imma", "property": "orbital make-up of the electronic states", "method": {"name": "r²SCAN, with Löwdin's projections of the states", "program": "our DFT code", "known_error": "In our tests on 61 crystals, our DFT code and VASP agreed within 0.05 eV on a centre and 1 point on a share nine times in ten, but another choice of orbitals often changes a share by 10 to 60% of itself, and typically moves a centre by 0.1 eV, or by 0.3 for an early metal's d and 0.7 for a metal's p."}, "notes": ["Our DFT code projects the states on free atoms' orbitals, made orthogonal by Löwdin's method, and our own script averages over energy, so counts and shares are approximate.", "A shell's centre is the mean energy of the middle 80% of its filled states, over all its element's atoms, and its marks are the means around their 10% and 90% points. Its count includes its share of the bonds, so a formally empty shell has one too.", "What a shell has below the lowest energy that is counted, as in the 2s bands of N, O and F, is left out, so its count can be short.", "In our tests against measurement (in arXiv:1505.05245 and arXiv:2007.11150), r²SCAN put the d states of Zn and Cd 1.6 to 3.2 eV too high.", "Energies are from the valence-band top, and states are counted down to −12 eV, or −17 for Zn 3d. A shell may have gaps between its marks, so its centre is a mean and needn't be a level. Weight in a distant band can pull a mark far out, and the centre too.", "The shares of the highest filled and the lowest empty state are means over any states that are degenerate with them. Those within 0.3 eV can differ, since a flatter band nearby can outweigh that state.", "The rest of the states lies in shells that aren't named, such as most elements' outer s, or in no orbital, as between the atoms. Most metals' empty p shells aren't projected on, so their neighbours' counts and shares take in part of that weight.", "The remaining notes are on the crystal's structure and ground state.", "r²SCAN can choose the wrong magnetic order, or give one to a crystal that really has none."], "caution": "The crystal's structure or ground state is in some doubt; see the notes after the results.", "structure": {"cell": {"a": 7.184, "b": 11.175, "c": 6.525}, "sites": [["Zn", "4c", 0.25, 0.25, 0.25], ["Rh", "4a", 0, 0, 0], ["F", "4e", 0, 0.25, 0.3416], ["F", "8h", 0, -0.0271, 0.2739], ["F", "16j", 0.1882, 0.1185, 1.0336]], "relaxed_in": "r²SCAN", "starting_structure": "a calculated one from the Open Quantum Materials Database"}, "values": {"filled_shells": {"Zn 3d": {"electrons_per_atom": 9.9, "centre_eV": -3.35, "lower_mark_eV": -5.0, "upper_mark_eV": -1.2}, "Rh 4d": {"electrons_per_atom": 6.3, "centre_eV": -4.48, "lower_mark_eV": -6.8, "upper_mark_eV": -0.4}, "F 2p": {"electrons_per_atom": 5.5, "centre_eV": -3.2, "lower_mark_eV": -5.8, "upper_mark_eV": -1.2}}, "shares_within_0.3_eV_of_the_valence_band_top_percent": {"F 2p": 49, "Rh 4d": 42, "Zn 3d": 8, "the rest": 2}, "shares_within_0.3_eV_of_the_conduction_band_bottom_percent": {"Rh 4d": 55, "F 2p": 42, "Zn 3d": 1, "the rest": 2}, "shares_of_the_highest_filled_state_percent": {"Rh 4d": 50, "F 2p": 48, "Zn 3d": 1, "the rest": 1}, "shares_of_the_lowest_empty_state_percent": {"Rh 4d": 56, "F 2p": 41, "the rest": 2}}, "ground_state": {"method": "r²SCAN", "program": "our DFT code", "energy_above_hull_meV_per_atom": 0, "magnetic_order": "antiferromagnetic", "kind_of_order_is_decided_in_this_method": false}, "notes_on_the_results": {"notes": ["The remaining notes are on the crystal's structure and ground state.", "The crystal's relaxation moved far from the starting structure.", "The magnetic order is undecided, since the lowest states are too close to rank with confidence.", "The gap depends on the order: in r²SCAN and on the same k-points, another state, with a net moment of 2.0 μB per formula unit, has a gap that is 0.14 eV narrower.", "Without a U, the gap in r²SCAN of a compound with moments on an open d shell can be several times too narrow.", "The ground state leaves out spin–orbit coupling, which is strong on Rh, and can change or remove the moments, and with them the order and any gap."]}, "run_times": {"this_property": ["Our DFT code, r²SCAN single point with density of states (36 atoms, 60 k-points, 360-point k-mesh for the density of states, spin-polarised): 71 s on 16 vCPUs (AMD EPYC)."]}}